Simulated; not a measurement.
{"formula": "La3Y2", "space_group": "R-3m", "property": "optical response and colour of a metal", "method": {"name": "r²SCAN", "program": "dft", "known_error": "In our tests on 21 metals, its reflectance near 633 nm missed the measured one by 4 percentage points in the median, but by 19 to 28 in copper, TiN and AuAl₂, and in an earlier test by 38 in VN."}, "notes": ["The spectrum is that of independent particles, without local fields or spin–orbit coupling. The free electrons' damping isn't calculated, but taken as 0.1 eV. The transitions between bands are smeared by 0.1 eV, and their lifetimes, which would smooth peaks and dips, are left out.", "A reflectance is a flat surface's at normal incidence, and the colour is that of its mirror reflection in daylight. They and ε are means over polarisations. The film is free-standing and has that mean ε, and the sunlight is AM1.5G. The sphere is far smaller than the wavelength, and a value for a range is a mean over photon energy.", "The lowest plasmon is taken as the first energy at which ε₁ rises through zero with an ε₂ under 2, or under 5 if that zero is sharp. The strongest peak of energy loss can lie far higher. Over 8 eV ε₁ often grazes zero, so the plasmon can be many eV wide, and another zero could have counted. Its energy hasn't been tested against measurement.", "The remaining notes are on the crystal's structure and ground state.", "r²SCAN can give a metal moments that are too large, or that the real one lacks, and can choose the wrong order."], "caution": "Some of these results are doubtful; see the notes after them.", "structure": {"cell": {"a": 3.735, "c": 45.076}, "sites": [["La", "3a", 0, 0, 0], ["La", "6c", 0, 0, 0.2008], ["Y", "6c", 0, 0, 0.3995]], "relaxed_in": "r²SCAN", "starting_structure": "a calculated one from the Alexandria database"}, "values": {"unscreened_plasma_energy_of_free_electrons_eV": 3.03, "least_unscreened_plasma_energy_over_polarisations_eV": 2.8, "polarisation_of_plasmon_and_onset": "across c", "lowest_plasmon_eV": 10.64, "interband_onset_eV": null, "reflectance_percent": {"450 nm": 64, "550 nm": 65, "633 nm": 64, "650 nm": 64}, "permittivity_at_633_nm": {"ε1": -8.3, "ε2": 25}, "interband_ε2": {"0.5 eV": 52, "0.75 eV": 42, "1 eV": 38, "1.25 eV": 33, "1.5 eV": 32, "2 eV": 24, "3 eV": 9.2, "5 eV": 3.0}, "plasmonic_quality_−ε1/ε2_at_633_nm": 0.34, "colour_CIELAB": {"L*": 84, "a*": -1, "b*": 1, "C*": 1}, "sunlight_absorbed_by_an_opaque_piece_percent": 37, "daylight_through_a_10_nm_film_percent": 20, "width_of_hyperbolic_range_eV": 0.0, "absorption_of_a_small_sphere_in_water_um2_per_um3": {"400 to 700 nm": 16, "700 to 1350 nm": 4.3}, "mean_interband_ε2_from_800_to_2500_nm": 38}, "ground_state": {"method": "r²SCAN", "program": "dft", "energy_above_hull_meV_per_atom": 13, "magnetic_order": "ferromagnetic", "kind_of_order_is_decided_in_this_method": false}, "notes_on_the_results": {"notes": ["The free electrons' plasma energy is 3.03 eV (3.1 across c and 2.8 along c). The plasmon is given for light polarised across c, where the crystal conducts best. That polarisation's ε₁ first rises through zero at 0.71 eV, but with an ε₂ of 42 that is too damped to count as a plasmon. The lowest zero that is sharp, or has little loss, is the plasmon at 10.64 eV.", "Up to 8 eV, the mean ε₂ of the transitions between bands has a local peak of 2.3 at 7.7 eV. For light polarised across c, the ε₂ of the transitions between bands is already over 1 at 0.3 eV, the lowest energy that is looked at, so no onset is given. A clear window, in which it stays under 1 just above the plasmon, is looked for only where the plasmon lies under 5 eV.", "At 633 nm, depending on the polarisation, it reflects 63% across c and 66% along c, a contrast of 3 points.", "The absorption of a small sphere of it in water has no strong, clear peak between 0.5 and 5 eV, but rises to 172 μm² per μm³ by 5 eV. The sphere's plasmon needs ε₁ near −3.5 and a small ε₂.", "From 1.06 eV to 1.42 eV, ε₁ is negative for one polarisation and positive for another, and that is the widest of several such stretches. But to count as hyperbolic it has to be larger in size than ε₂ in both, and no such range is 0.05 eV wide. Within that stretch it comes nearest at 1.16 eV, where ε is 2.6 + 34i across c and −1.8 + 38i along c.", "These are the figures of the magnetic order that is given, and can change much with that order. The plasma energy and colour can be far off if the moments are false. Its magnetic order, with its orbitals, has less symmetry than the structure, and so adds to any difference between polarisations. Domains, or warmth, would average that part out. r²SCAN misplaces the f levels of La, so the transitions from or to them are unreliable.", "The remaining notes are on the crystal's structure and ground state.", "In its magnetic order, a distortion shifts atoms by up to 0.02 Å, which is averaged out in the structure that is given."]}, "run_times": {"this_property": ["r²SCAN single point with independent-particle optics (5 atoms, 675 k-points, 125 bands, k·p interpolation between the k-points, spin-polarised): 3.9 min on 4 vCPUs (AMD EPYC)."]}}